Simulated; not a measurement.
{"property": "how strain changes a hop's barrier", "host": "4H-SiC", "formula": "SiC", "defect": "an interstitial K", "symbol": "K_i", "method": "Plane-wave PAW DFT, in a supercell of 160 sites with one k-point away from Γ, Gaussian smearing of 0.01 eV and no symmetry, at 0 K and without vibrations, dispersion or spin–orbit coupling. The starts are the lowest form and the highest saddle of the lowest path for long-range travel that a search with elastic bands had found in r²SCAN, without strain and with an older build. r²SCAN relaxed the atoms to 0.005 eV/Å without strain, and to 0.01 at each strain of the series. The saddle, to twice those forces, came from a minimum-mode search that tested its curvature and order once but not its ends, and was mostly followed by relaxations across that mode and our own Newton steps along it. HSE06 and PBEsol each moved the atoms again, without strain. Each method has its own lattice and elastic constants, and its cutoff's middle is 450 eV in r²SCAN, 390 eV in HSE06 and 390 eV in PBEsol. Each relaxed cell was searched for lower electronic states. A strained one starts from the unstrained structure and magnetic order, so another form may come lower under strain. Dipoles come from the stress less the perfect supercell's, averaged over the defect's own symmetry. Charged formation energies have Kumagai and Oba's correction, with r²SCAN's static permittivity and its slope in the strain. Their dipoles take the band edge's own slope, in place of the program's estimated offset. A barrier is a plain difference of energies.", "known_error": "This kind missed its check against measurements. The main methods missed five measured migration volumes, all small, by 93% of their mean size on average. Only one was in a host with a gap, germanium, where r²SCAN has the right sign but over twice the size. No saddle's anisotropy was checked. A migration volume can depend on the supercell's size, mostly in oxides and Ge. In r²SCAN a larger supercell changed 13 of 77 migration volumes by over 10% and 0.5 Å³, with a median of 19% among those. Ten of them were among the 32 in oxides, and two among the five in Ge.", "definitions": "Strain and stress are positive in tension. The conventional cell's a lies along x and its b in the plane of x and y, and tensors are listed as xx, yy, zz, yz, xz and xy. The elastic dipole is minus the formation energy's slope in the strain, with the atoms' chemical potentials fixed. The relaxation volume is that energy's slope in the pressure, where 1 Å³ is 6.24 meV/GPa. It's the crystal's change of volume at a fixed number of sites. An atom's listed neighbours are only its nearest, and may leave out bonds that are over about a tenth longer. A charged defect's values depend on where its electrons go, and have the Fermi level tied to the valence band's top unless they name the conduction band. Where a strain splits either edge, dipoles and slopes take its mean. The barrier is the saddle's energy over the lowest form's, which needn't lie beside it, and leaves out the defect's formation. The migration dipole is the saddle's less the mean over the lowest form's orientations, and a positive migration volume means that pressure raises the barrier. Under biaxial strain the crystal is a film on the named plane with a free face, and under uniaxial stress a bar along the named direction with free sides, both by linear elasticity. Slopes are for the printed orientation under each equivalent plane or direction. The series takes at each sign the one that lowers the energy most, as if the defect could turn, and does so for the form and the saddle separately, so it gives the easiest copy of this hop, which needn't be enough for long-range travel. The barrier's slopes hold only while a strain splits the lowest form's orientations by less than kT.", "notes": ["In the search its energy depended noticeably on the supercell's size.", "This charge needn't be the stable one at a given Fermi level.", "Without strain, one such path runs only within one plane, or any equivalent one, and the search found none as low that spreads further.", "In r²SCAN the search for lower electronic states lowered the saddle by 0.29 eV, and the values are for that lower state.", "The series has no value for the saddle at a biaxial strain of -2%, since its run didn't finish."], "host_crystal": {"space_group": "P6_3mc", "a_b_c_Å": {"r²SCAN": [3.078, 3.078, 10.077], "HSE06": [3.073, 3.073, 10.056], "PBEsol": [3.078, 3.078, 10.075]}, "volume_per_atom_Å3": {"r²SCAN": 10.33, "HSE06": 10.28, "PBEsol": 10.33}, "bulk_modulus_GPa": {"r²SCAN": 227, "HSE06": 233, "PBEsol": 222}, "elastic_constants_in_r²SCAN_GPa": {"C11": 524, "C12": 108, "C13": 51, "C33": 573, "C44": 172, "C66": 208}, "band_gap_eV": {"r²SCAN": 2.61, "HSE06": 3.15, "PBEsol": 2.12}, "gap_under_pressure_meV_per_GPa": {"r²SCAN": 2.2, "HSE06": 2.4, "PBEsol": 1.1}}, "lowest_form": {"charge": 1, "net_spin_μB": 0, "structure_in_r²SCAN": {"point_group_within_0.1_Å": "3m", "in_words": "One K lies between the sites, with 1 C at 2.11 Å, 1 Si at 2.17 Å, 3 C at 2.50 to 2.51 Å and 3 Si at 2.65 to 2.66 Å. One Si lies between the sites, with 4 C at 1.86 to 1.89 Å, 1 K at 2.17 Å and 3 Si at 2.41 to 2.42 Å. One C lies between the sites, with 4 Si at 1.87 to 1.92 Å and 1 K at 2.11 Å. A site of Si, which in the perfect crystal has 4 neighbours at a mean 1.89 Å, is empty, with 3 C at 2.00 to 2.01 Å from its middle. A site of C, which in the perfect crystal has 4 neighbours at a mean 1.89 Å, is empty, with 3 Si at 2.06 Å from its middle.", "nearest_atoms_Å": ["Si 0.00 0.00 -2.18", "K 0.01 0.01 -0.01", "C 0.00 -0.01 2.10", "C 0.00 0.00 -4.04", "Si 0.00 -1.86 1.89", "Si -1.61 0.93 1.89", "Si 1.61 0.93 1.89", "C -1.58 -0.91 -1.72", "C 1.58 -0.92 -1.73", "C 0.00 1.83 -1.73", "Si 0.00 -0.01 4.02", "Si -1.71 -0.98 -3.58", "Si 1.71 -0.99 -3.58", "Si 0.00 1.97 -3.58"]}, "Bader_charges_and_volumes_in_r²SCAN": "K +0.57 e and 12.3 Å³; Si +2.95 e and 3.6 Å³; C -2.76 e and 13.9 Å³; the perfect host's C -2.89 e and 16.4 Å³; the perfect host's Si +2.89 e and 4.2 Å³", "elastic_dipole_eV": {"r²SCAN": [17.7, 17.7, 50.1, 0.0, 0.0, 0.0], "HSE06": [17.5, 17.5, 49.9, 0.0, 0.0, 0.0], "PBEsol": [16.8, 16.8, 47.0, 0.0, 0.0, 0.0]}, "relaxation_volume_Å3": {"r²SCAN": 20.2, "HSE06": 19.6, "PBEsol": 19.5}, "relaxation_volume_with_the_Fermi_level_at_the_conduction_band_Å3": {"r²SCAN": 20.6, "HSE06": 19.9, "PBEsol": 19.7}}, "saddle": {"charge": 1, "net_spin_μB": 0, "structure_in_r²SCAN": {"point_group_within_0.1_Å": "m", "in_words": "One K lies between the sites, with 1 C at 2.01 Å, 1 Si at 2.15 Å, 2 C at 2.44 Å, 2 Si at 2.58 Å, 1 C at 2.69 Å and 1 Si at 2.85 Å. One Si lies between the sites, with 3 C at 1.86 to 1.90 Å, 1 K at 2.15 Å and 3 Si at 2.34 to 2.38 Å. One C lies between the sites, with 3 Si at 1.85 to 1.88 Å and 1 K at 2.01 Å. A site of Si, which in the perfect crystal has 4 neighbours at a mean 1.89 Å, is empty, with 3 C at 1.97 to 2.04 Å from its middle. A site of C, which in the perfect crystal has 4 neighbours at a mean 1.89 Å, is empty, with 3 Si at 2.04 to 2.08 Å from its middle. The largest moments, in μB, are -0.50 on C and 0.25 on Si.", "nearest_atoms_Å": ["Si 0.00 0.07 -2.13", "K 0.00 -0.26 0.00", "C 0.00 0.08 1.99", "Si 0.00 1.92 1.84", "C 0.00 1.87 -1.65", "Si -1.63 -0.86 1.91", "Si 1.63 -0.86 1.92", "C -1.61 -0.87 -1.73", "C 1.61 -0.87 -1.72", "Si 0.00 1.92 -3.56", "Si -1.62 -0.88 -3.60", "Si 1.62 -0.88 -3.59"]}, "Bader_charges_and_volumes_in_r²SCAN": "K +0.54 e and 11.8 Å³; Si +2.30 e and 5.6 Å³; C -2.29 e and 13.6 Å³", "elastic_dipole_eV": {"r²SCAN": [13.8, 12.5, 61.2, 1.2, 0.0, 0.0], "HSE06": [13.3, 12.3, 60.8, 0.8, 0.0, 0.0], "PBEsol": [13.2, 12.8, 55.2, 1.4, 0.0, 0.0]}, "relaxation_volume_Å3": {"r²SCAN": 20.7, "HSE06": 20.0, "PBEsol": 19.7}, "relaxation_volume_with_the_Fermi_level_at_the_conduction_band_Å3": {"r²SCAN": 21.1, "HSE06": 20.3, "PBEsol": 19.8}}, "hop": {"largest_moves_between_its_ends": "K by (0.0, -1.8, 0.0) Å, Si by (0.0, 0.2, 1.1) Å and C by (0.0, 0.1, -0.9) Å", "barrier_eV": {"r²SCAN": 1.78, "HSE06": 1.9, "PBEsol": 1.71}, "migration_dipole_eV": {"r²SCAN": [-3.9, -5.2, 11.0, 1.2, 0.0, 0.0], "HSE06": [-4.2, -5.1, 10.9, 0.8, 0.0, 0.0], "PBEsol": [-3.6, -4.0, 8.2, 1.4, 0.0, 0.0]}, "migration_volume_Å3": {"r²SCAN": 0.5, "HSE06": 0.4, "PBEsol": 0.2}, "slopes_of_the_barrier": {"meV_per_%_of_biaxial_strain": {"(0 0 1)": {"r²SCAN": 110, "HSE06": 115, "PBEsol": 93}}, "meV_per_%_of_strain_under_uniaxial_stress": {"[1 0 0]": {"r²SCAN": 36, "HSE06": 40, "PBEsol": 34}, "[1 1 0], [0 1 0]": {"r²SCAN": 48, "HSE06": 48, "PBEsol": 38}}}, "classical_rates_with_an_assumed_prefactor_of_1e13_per_s": {"at_400_°C": {"log10_of_hops_per_s": {"r²SCAN": -0.3, "HSE06": -1.2, "PBEsol": 0.2}, "factor_at_1_GPa_of_pressure": {"r²SCAN": 0.95, "HSE06": 0.96, "PBEsol": 0.98}, "range_of_the_methods_in_decades": 1.4}, "at_1000_°C": {"log10_of_hops_per_s": {"r²SCAN": 5.9, "HSE06": 5.5, "PBEsol": 6.2}, "factor_at_1_GPa_of_pressure": {"r²SCAN": 0.97, "HSE06": 0.98, "PBEsol": 0.99}, "range_of_the_methods_in_decades": 0.7}}}, "agreement_of_the_methods": "Each of the defect's volumes and slopes has 3 methods. Of the 8 that aren't close to zero, they agree on every sign, and their range is a median 11% of the largest size.", "series_in_r²SCAN": {"hydrostatic_pressure": {"volume_change_%": [-1.5, 0.0, 1.5], "pressure_GPa": [3.51, 0.0, -3.3], "lowest_form": {"mean_distance_from_K_to_its_1_nearest_C_Å": [2.099, 2.11, 2.121]}, "saddle": {"mean_distance_from_K_to_its_1_nearest_C_Å": [2.006, 2.01, 2.015]}, "barrier_eV": [1.794, 1.783, 1.772]}, "biaxial_strain_on_(0 0 1)": {"strain_%": [-2.0, -1.0, 0.0, 1.0, 2.0], "stress_GPa": [-13.58, -6.51, 0.0, 5.98, 11.45], "volume_change_per_unit_strain": 1.82, "lowest_form": {"mean_distance_from_K_to_its_1_nearest_C_Å": [2.104, 2.107, 2.11, 2.114, 2.117]}, "saddle": {"mean_distance_from_K_to_its_1_nearest_C_Å": [null, 2.026, 2.01, 2.004, 2.007]}, "barrier_eV": [null, 1.685, 1.783, 1.9, 2.023]}, "uniaxial_stress_along_[1 0 0]_unless_another_is_named": {"strain_%": [-1.0, 0.0, 1.0], "stress_GPa": [-5.12, 0.0, 4.86], "volume_change_per_unit_strain": 0.73, "lowest_form": {"mean_distance_from_K_to_its_1_nearest_C_Å": [2.109, 2.11, 2.112]}, "saddle": {"direction": ["[1 1 0]", null, "[1 0 0]"], "mean_distance_from_K_to_its_1_nearest_C_Å": [2.014, 2.01, 2.004]}, "barrier_eV": [1.738, 1.783, 1.821]}}, "run_times": ["r²SCAN relaxation and search for lower states of the perfect supercell, in the DFT code (160 atoms): 68 s on 8 vCPUs (AMD EPYC).", "r²SCAN relaxation and search for lower states, in the DFT code (161 atoms): 282 s on 8 vCPUs (Intel Xeon).", "r²SCAN relaxations and searches for lower states under strain of the perfect supercell, in the DFT code, 4 runs (160 atoms): 89 to 167 s each on 8 vCPUs (AMD EPYC).", "r²SCAN relaxations and searches for lower states under strain, in the DFT code (161 atoms): 598 s on 8 vCPUs (AMD EPYC).", "r²SCAN saddle search and search for lower states, in the DFT code (161 atoms): 2,424 s on 8 vCPUs (Intel Xeon).", "r²SCAN saddle searches and searches for lower states under strain, in the DFT code (161 atoms): 4,584 s on 8 vCPUs (Intel Xeon).", "HSE06 relaxation and search for lower states of the perfect supercell, in the DFT code (160 atoms): 23 s on one H100.", "HSE06 relaxation and search for lower states, in the DFT code (161 atoms): 1,263 s on 8 vCPUs (Intel Xeon).", "HSE06 saddle search and search for lower states, in the DFT code (161 atoms): 753 s on 8 vCPUs (Intel Xeon).", "PBEsol relaxation and search for lower states of the perfect supercell, in the DFT code (160 atoms): 33 s on 8 vCPUs (AMD EPYC).", "PBEsol relaxation and search for lower states, in the DFT code (161 atoms): 61 s on 8 vCPUs (Intel Xeon).", "PBEsol saddle search and search for lower states, in the DFT code (161 atoms): 173 s on 8 vCPUs (Intel Xeon)."]}